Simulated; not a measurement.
{"formula": "Sr2LaY", "space_group": "P4mm", "property": "magnetic ground state among collinear orders", "method": {"name": "r²SCAN", "program": "dft", "known_error": "On metals with no moment on V to Ni or in an f shell in our tests, it told rightly whether a magnet has a net moment or is an antiferromagnet in 4 of 7, gave moments to 7 of 18 that have no magnetic order, and made weak magnets' moments several times too large. Its competing phases and elements may have used any of our builds. Put on one zero, their energies agreed within 0.13 meV per atom in nine of ten, but about one magnetic run in fifty ended in another state."}, "notes": ["The moments are spins alone, and a site's is that within a sphere whose radius is about 0.4 of its atom's shortest bond.", "A label such as Sr2 counts that element's sites, in the structure's order.", "r²SCAN can give a metal moments that are too large, or that the real one lacks, and can choose the wrong order."], "caution": "Some of these results are doubtful; see the notes after them.", "values": {"magnetic_order": "ferromagnetic", "kind_of_order_is_decided_in_this_method": true, "net_moment_μB_per_formula_unit": 0.61, "magnetisation_T": 0.039, "site_moments_μB": {"Sr2": -0.1, "La": 0.06, "Y": 0.43}, "spin_polarisation_at_fermi_level_percent": -42, "list_of_orders": [{"order": "parallel spins", "energy_meV_per_magnetic_atom": 0}, {"order": "spins opposed in all of the La–Y pairs at 9.76 Å", "energy_meV_per_magnetic_atom": 17.4}, {"order": "spins opposed in all of the La–Y pairs at 9.76 Å (0.2 μB on La and 0.3 μB on Y)", "energy_meV_per_magnetic_atom": 36}, {"order": "no moments", "energy_meV_per_magnetic_atom": 93}]}, "structure": {"cell": {"a": 3.916, "c": 11.718}, "sites": [["Sr", "1a", 0, 0, 0], ["Sr", "1b", 0.5, 0.5, 0.2942], ["La", "1a", 0, 0, 0.5511], ["Y", "1b", 0.5, 0.5, 0.7512]], "relaxed_in": "r²SCAN", "starting_structure": "a calculated one from the Alexandria database"}, "ground_state": {"method": "r²SCAN", "program": "dft", "energy_above_hull_meV_per_atom": 99}, "notes_on_the_results": {"notes": ["By their coarse meshes of k-points, the list's energies can be several meV off.", "The polarisation is averaged over about 0.1 eV, and is negative since it favours the minority spin.", "This is the lowest state found from eight collinear starts. The list's distances and energies, per Y, are from rougher runs with fewer k-points, on the structure relaxed from parallel spins. With the two compared states relaxed and with the full k-points, the best other state of short period lies 18.4 meV per Y higher. An order that turns over less often, as with two layers up and two down, or unevenly, as with one spin in four, lies closer to parallel spins, at +12.9 meV per Y with the full k-points, but isn't counted as the best other state.", "The best other state, which lay at +36 meV per Y in the rougher runs, has relaxed into a structure that differs from the ground state's by a strain of up to 2.6% and shifts of up to 0.09 Å. A start with parallel spins that is relaxed from there reaches no clearly lower form."]}}